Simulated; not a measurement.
{"formula": "Ti2WSn", "space_group": "P4/mmm", "property": "Bader charges", "method": {"name": "r²SCAN, with Bader's analysis of the density", "program": "our DFT code", "known_error": "In our tests on over 100 crystals, our DFT code's and VASP's mean charges of an element differed by 0.01 e in the median, and by about 0.3 e at most, in perchlorates, where our DFT code's match a calculation with all the electrons."}, "notes": ["A Bader charge is not an oxidation state: in a salt it's usually smaller, and in an alloy it also counts how the atoms share the space.", "Our own script averages the atoms' charges, and gives any maximum of the density on a bond between two like atoms of a non-metal or metalloid to those atoms.", "Electrons between the atoms, as in an electride, count as an atom's unless the density has a maximum there.", "The values leave out spin–orbit coupling."], "values": {"mean_charges_e": {"Ti": 1.13, "W": -1.21, "Sn": -1.06}, "mean_basin_volumes_Å3": {"Ti": 10.8, "W": 23.6, "Sn": 22.9}}, "structure": {"cell": {"a": 4.426, "c": 3.48}, "sites": [["Ti", "2e", 0, 0.5, 0.5], ["W", "1a", 0, 0, 0], ["Sn", "1c", 0.5, 0.5, 0]], "relaxed_in": "r²SCAN", "starting_structure": "a calculated one from the Alexandria database"}, "ground_state": {"method": "r²SCAN", "program": "our DFT code", "energy_above_hull_meV_per_atom": 73, "magnetic_order": "none"}, "run_times": {"this_property": ["Our DFT code, r²SCAN single point with Bader charges (4 atoms, 3,146 k-points): 27 s on 4 vCPUs (Intel Xeon)."]}}